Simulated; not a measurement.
{"formula": "Y7FeCl12", "space_group": "R-3", "property": "effective masses", "method": {"name": "r²SCAN+rVV10 without spin–orbit coupling or phonons, as the bare bands' conductivity masses, averaged over each edge's carriers at 300 K", "program": "The DFT code and BoltzTraP2 26.3.1"}, "notes": ["A carrier's mass is the harmonic mean over directions.", "The distance to the next band is the least at one k-point, among the states within 0.1 eV of the edge.", "The masses are averaged over magnetic domains.", "The moments are held in their order, which a real crystal may have lost at 300 K. Another order, even of nearly the same energy, can halve or double a heavy mass.", "The remaining notes are on the crystal's structure and ground state.", "Without a U, the gap in r²SCAN+rVV10 of a compound with moments on an open d shell can be several times too narrow.", "r²SCAN+rVV10 can choose the wrong magnetic order, or give one to a crystal that really has none.", "r²SCAN puts the magnetic metals Cr, Fe and Co too low in energy beside many of their compounds, so this crystal's energy above the hull may be too high."], "caution": "Some of these results are doubtful; see the notes after them.", "structure": {"cell": {"a": 13.879, "c": 9.65}, "sites": [["Y", "3a", 0, 0, 0], ["Y", "18f", 0.0422, 0.1675, 0.3494], ["Fe", "3b", 0, 0, 0.5], ["Cl", "18f", 0.0204, 0.5844, 0.1597], ["Cl", "18f", 0.0464, 0.176, 0.8437]], "relaxed_in": "r²SCAN+rVV10", "starting_structure": "a guess, made by putting other elements into another crystal's structure, and relaxing or resizing it with learned potentials"}, "values": {"electron_mass_mₑ": 10, "electron_masses_by_direction_mₑ": {"in the ab plane": 8.6, "along c": 17}, "electron_density_of_states_mass_mₑ": 8.1, "effective_density_of_conduction_states_at_300_K_per_cm3": 5.8e+20, "distance_to_the_next_conduction_band_of_its_spin_eV": 0.01, "hole_mass_mₑ": 2.1, "hole_masses_by_direction_mₑ": {"in the ab plane": 1.6, "along c": 4.7}, "hole_density_of_states_mass_mₑ": 2.1, "effective_density_of_valence_states_at_300_K_per_cm3": 7.7e+19, "distance_to_the_next_valence_band_of_its_spin_eV": 0.07}, "ground_state": {"method": "r²SCAN+rVV10", "program": "dft", "energy_above_hull_meV_per_atom": 40, "magnetic_order": "antiferromagnetic"}, "notes_on_the_results": {"notes": ["The gap of these bands, 0.21 eV, is well under HSE06's, 0.55, but HSE06 can overstate the gaps of such compounds, so either may be the nearer.", "The real crystal may be a metal, without these band edges.", "The magnetic cell is twice as large as the crystal's primitive cell. That folds the bands, so the next band can be the same one, brought from another wavevector.", "The remaining notes are on the crystal's structure and ground state.", "In its magnetic order, a distortion strains the crystal by up to 0.8% and shifts atoms by up to 0.03 Å, which is averaged out in the structure that is given."], "on_the_method": {"known_error": "We have no test on magnets or on bands as narrow as its electrons', whose masses depend strongly on the functional, and whose real carriers often hop as small polarons."}}, "run_times": {"this_property": ["r²SCAN+rVV10 single point with band energies, 6 runs (40 atoms, 48 k-points, spin-polarised): from 2.8 min (bands at 1 k-point) to 12 min (bands at 259 k-points) on 16 vCPUs, summing to 31 min.", "BoltzTraP2, band interpolation and Boltzmann transport (40 atoms, 22 bands, 501 irreducible k-points): 7 s on 4 vCPUs (AMD EPYC).", "Together these used 8.2 vCPU-hours."]}}